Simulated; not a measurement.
{"material": "amorphous SiO₂/largely crystalline HfO₂ with an oxide layer of Li", "family": "dipole layers between amorphous silica and largely crystalline hafnia", "design": {"dopant": "Li", "codopant": null, "share": 50}, "added_cations_1e14_per_cm2": {"Li": 7.26}, "method": "Learned potentials made this structure. NEP89 quenched the two films, and PET-MAD relaxed them, and then, with every mass set to 25 u, melted the middle of the stack at 5000 K, held it at 3200 K for 4.5 ps, cooled it to 1400 K in 9 ps and then to 100 K, and relaxed it. r²SCAN at 500 eV (PAW, Γ point, dipole correction) then relaxed it for up to 12 steps, towards 0.12 eV/Å. Atoms tagged 0 stayed where the potentials put them, and those tagged 2 moved as one body. The undoped stacks' and crystalline oxides' values were calculated beforehand in the DFT code, with the same PAW files. A threshold shift is the vacuum step of a blank, which is the same stack with a layer of HfO₂, less this stack's.", "check_against_measurements": "This method missed its check: for six elements, differences between mean shifts were 0.32 V off, where 0.25 was allowed and predicting no change gives 0.44. That supports a large change's direction, and not its size. The other quantities are unchecked. No measured shift was compared for Li.", "limits": "There is no silicon channel, gate metal or fixed charge, and the layer was put at the interface by hand. The potentials have no explicit long-range electrostatics. PET-MAD's energies favour large dipoles more than r²SCAN's do, so it probably exaggerates differences between layers. The slab's free faces can set its gap. The melt's height is fixed by an assumed volume for each oxide, which the added thickness mostly repeats.", "note": "This is one small glass. Its step scatters from glass to glass by 0.6 to 1.2 V, depending on the layer, so only the mean of many is a prediction. A state's shares are as the DFT code divides it among the atoms, and another division would give other shares.", "zero_of_the_shifts": "The blank only adds HfO₂ to HfO₂, which should shift nothing, yet its vacuum step lies 0.26 ± 0.05 V from that of the stack with no layer, for an unknown cause. So the zero of these shifts is unsure by about that much, and those from the blank were mostly more negative than the measured ones.", "threshold_shift_of_all_cells_V": {"mean": -0.852, "standard_error": 0.079, "cells": 126, "mean_from_the_stack_with_no_layer": -0.586}, "r2SCAN": {"vacuum_step_hafnia_less_silica_eV": 0.468, "slab_gap_eV": 3.652, "highest_filled_state_shares": {"O": 0.95, "Si": 0.0, "Hf": 0.05, "Li": 0.0}, "lowest_empty_state_shares": {"O": 0.58, "Si": 0.16, "Hf": 0.21, "Li": 0.05}, "threshold_shift_V": -1.613, "largest_force_left_eV_per_angstrom": 0.379, "dopants": {"Li": {"effective_coordination_number": 2.87, "oxygen_bond_angstrom": 1.909, "share_of_its_oxygens_on_Si": 0.48, "share_of_its_oxygens_on_Hf": 0.57}}, "Si_O_Si_bridges": 42, "oxygens_on_one_Si": 12, "O_O_bonds": 0}, "structure_from_the_learned_potentials": {"cell_angstrom": [10.5, 10.5, 27.0], "elements": "O O O O O O O O O Si O O Si Si O Si Si Si O O O O O O O Si O O O O O Si O O O O O O O O O O Si Si Si O Si O O O Si O O O Si Si O O Si Si Si O Si O Si Si O O Si O Si Si O Hf O O Hf Hf Hf O O Hf Hf O O O O Hf O O O O Hf Hf Hf Hf Hf O O O O Hf Hf O O O Hf O Hf O O O Hf Hf O O Hf O O Hf O Hf O O O Hf Hf O O O O O O Hf O O O O O O O O O O Li O Li O O Li O Li Li Li Li Li", "tags": "011011101101010001010010001001110010000111001101111111010001000001001111211122121221111211221111112221122222122211212222221212211111221222121111111111111111", "positions_angstrom": [[2.528, 2.356, 7.663], [2.678, 10.454, 11.738], [8.716, 0.354, 10.498], [9.384, 2.866, 5.39], [2.466, 3.044, 12.197], [10.366, 3.818, 11.906], [0.06, 9.403, 12.375], [5.701, 1.542, 8.048], [4.291, 1.83, 10.243], [3.197, 7.478, 9.426], [9.777, 0.232, 5.66], [2.43, 7.266, 10.822], [1.121, 2.605, 8.437], [1.121, 10.436, 11.632], [4.651, 5.591, 5.121], [5.046, 5.304, 8.275], [5.757, 1.38, 6.436], [9.692, 9.873, 9.678], [10.267, 6.33, 7.476], [7.023, 0.704, 12.65], [6.161, 8.542, 7.778], [0.676, 4.146, 8.281], [5.927, 7.283, 13.053], [8.3, 8.687, 6.109], [2.06, 7.514, 8.261], [2.782, 2.344, 6.045], [1.882, 7.171, 15.758], [6.246, 7.569, 5.335], [6.214, 5.723, 7.243], [9.457, 8.338, 10.256], [0.717, 10.253, 10.034], [1.79, 6.946, 12.274], [2.756, 3.814, 5.357], [6.211, 10.37, 5.961], [6.882, 2.178, 10.384], [10.495, 1.789, 7.596], [9.468, 9.701, 8.115], [2.093, 6.323, 5.951], [4.251, 1.66, 5.822], [4.17, 8.83, 9.487], [1.193, 2.357, 10.015], [6.62, 7.568, 10.297], [6.706, 8.83, 6.281], [8.045, 3.649, 5.977], [2.12, 8.498, 14.872], [3.081, 3.97, 14.596], [3.29, 5.213, 5.939], [8.248, 7.907, 12.48], [0.513, 1.33, 12.291], [4.421, 6.422, 9.261], [3.133, 4.294, 13.034], [5.553, 4.021, 9.115], [6.294, 10.102, 10.183], [0.15, 6.85, 12.176], [1.117, 7.121, 6.99], [7.204, 0.71, 11.051], [1.428, 1.684, 5.396], [7.371, 4.934, 5.149], [9.78, 4.975, 8.242], [0.992, 2.724, 11.572], [6.162, 5.963, 5.638], [6.855, 2.518, 6.0], [9.676, 9.382, 6.544], [8.59, 4.231, 7.417], [10.389, 1.69, 5.964], [5.834, 8.765, 9.406], [3.717, 4.89, 7.469], [0.492, 8.458, 6.299], [6.951, 7.04, 11.85], [9.149, 5.413, 9.612], [5.516, 2.41, 9.447], [9.728, 8.125, 11.862], [3.563, 9.08, 21.879], [6.324, 4.477, 13.409], [0.496, 5.41, 17.991], [7.358, 5.454, 11.87], [1.814, 2.68, 21.449], [1.814, 7.929, 21.447], [9.749, 4.047, 13.853], [7.066, 6.64, 21.816], [4.992, 1.189, 16.137], [3.563, 5.265, 20.349], [5.314, 7.928, 21.448], [0.227, 8.11, 17.756], [7.999, 3.243, 13.728], [7.007, 0.194, 18.198], [7.156, 5.524, 18.123], [0.068, 0.015, 20.348], [0.874, 9.583, 15.058], [9.375, 3.215, 17.552], [0.062, 3.83, 21.873], [5.313, 9.395, 20.06], [4.135, 3.039, 15.981], [6.897, 7.871, 14.846], [5.133, 6.28, 17.783], [9.953, 9.352, 16.423], [8.551, 1.325, 17.666], [2.265, 8.054, 13.316], [0.065, 6.641, 21.815], [3.565, 1.39, 21.822], [1.815, 4.144, 20.057], [6.781, 1.193, 14.762], [4.658, 9.575, 16.763], [8.816, 9.399, 20.056], [1.816, 1.418, 19.867], [8.817, 6.67, 19.861], [8.814, 2.678, 21.442], [0.065, 9.082, 21.873], [0.535, 3.837, 16.755], [7.061, 3.828, 21.869], [5.311, 1.416, 19.861], [7.065, 1.389, 21.812], [7.645, 4.429, 16.539], [1.909, 6.997, 17.787], [5.314, 6.667, 19.864], [8.704, 0.486, 15.732], [5.312, 2.679, 21.443], [8.813, 4.147, 20.054], [8.82, 1.419, 19.86], [0.064, 5.264, 20.347], [1.817, 6.666, 19.864], [7.064, 0.012, 20.347], [8.644, 8.041, 15.699], [3.564, 3.831, 21.875], [3.424, 9.322, 15.303], [7.063, 5.264, 20.347], [3.564, 0.013, 20.353], [9.526, 4.984, 15.622], [5.504, 2.798, 14.246], [6.258, 9.763, 15.047], [3.746, 7.93, 17.771], [3.721, 0.113, 18.18], [1.817, 9.393, 20.055], [8.815, 7.931, 21.444], [5.81, 7.675, 16.472], [3.564, 6.639, 21.819], [0.064, 1.389, 21.819], [5.312, 4.145, 20.053], [3.386, 5.448, 18.217], [7.065, 9.08, 21.872], [0.303, 2.828, 14.85], [10.254, 0.263, 17.929], [7.233, 2.495, 16.417], [6.98, 5.599, 14.925], [5.407, 1.262, 18.103], [4.576, 4.658, 12.468], [8.442, 7.032, 9.272], [2.32, 2.856, 16.951], [5.337, 4.473, 16.662], [0.307, 0.956, 14.32], [2.078, 5.479, 12.807], [9.342, 6.823, 18.054], [8.574, 4.317, 10.874], [2.189, 1.252, 18.034], [3.572, 0.135, 10.077], [3.693, 1.541, 11.935]]}, "structure_after_r2SCAN": {"cell_angstrom": [10.5, 10.5, 27.0], "elements": "O O O O O O O O O Si O O Si Si O Si Si Si O O O O O O O Si O O O O O Si O O O O O O O O O O Si Si Si O Si O O O Si O O O Si Si O O Si Si Si O Si O Si Si O O Si O Si Si O Hf O O Hf Hf Hf O O Hf Hf O O O O Hf O O O O Hf Hf Hf Hf Hf O O O O Hf Hf O O O Hf O Hf O O O Hf Hf O O Hf O O Hf O Hf O O O Hf Hf O O O O O O Hf O O O O O O O O O O Li O Li O O Li O Li Li Li Li Li", "tags": "011011101101010001010010001001110010000111001101111111010001000001001111211122121221111211221111112221122222122211212222221212211111221222121111111111111111", "positions_angstrom": [[2.528, 2.356, 7.663], [2.712, 10.484, 11.777], [8.816, 0.357, 10.405], [9.384, 2.866, 5.39], [2.46, 3.039, 12.126], [10.283, 3.754, 11.62], [0.083, 9.346, 12.37], [5.701, 1.542, 8.048], [4.415, 1.82, 10.324], [3.193, 7.443, 9.417], [9.777, 0.232, 5.66], [2.307, 6.996, 10.676], [1.121, 2.605, 8.437], [1.158, 10.401, 11.661], [4.651, 5.591, 5.121], [5.046, 5.304, 8.275], [5.757, 1.38, 6.436], [9.78, 9.824, 9.663], [10.267, 6.33, 7.476], [7.222, 0.824, 12.506], [6.161, 8.542, 7.778], [0.676, 4.146, 8.281], [5.925, 7.223, 13.034], [8.3, 8.687, 6.109], [2.06, 7.514, 8.261], [2.782, 2.344, 6.045], [2.38, 6.982, 15.34], [6.246, 7.569, 5.335], [6.214, 5.723, 7.243], [9.493, 8.297, 10.235], [0.81, 10.137, 10.044], [1.748, 6.823, 12.173], [2.756, 3.814, 5.357], [6.211, 10.37, 5.961], [7.025, 2.206, 10.216], [10.495, 1.789, 7.596], [9.468, 9.701, 8.115], [2.093, 6.323, 5.951], [4.251, 1.66, 5.822], [4.157, 8.81, 9.539], [1.265, 2.266, 9.976], [6.603, 7.554, 10.252], [6.706, 8.83, 6.281], [8.045, 3.649, 5.977], [2.632, 8.371, 14.551], [3.028, 3.964, 14.58], [3.29, 5.213, 5.939], [8.199, 7.893, 12.38], [0.475, 1.293, 12.208], [4.442, 6.43, 9.243], [3.061, 4.286, 13.011], [5.566, 4.026, 9.107], [6.358, 10.111, 10.132], [0.072, 6.786, 12.215], [1.117, 7.121, 6.99], [7.316, 0.746, 10.92], [1.428, 1.684, 5.396], [7.371, 4.934, 5.149], [9.78, 4.975, 8.242], [0.968, 2.69, 11.517], [6.162, 5.963, 5.638], [6.855, 2.518, 6.0], [9.676, 9.382, 6.544], [8.59, 4.231, 7.417], [10.389, 1.69, 5.964], [5.829, 8.771, 9.405], [3.717, 4.89, 7.469], [0.492, 8.458, 6.299], [6.888, 6.97, 11.79], [9.093, 5.397, 9.593], [5.564, 2.415, 9.438], [9.712, 8.109, 11.85], [3.965, 8.924, 21.408], [6.249, 4.697, 13.589], [0.921, 5.285, 17.559], [7.284, 5.4, 11.818], [2.216, 2.523, 20.978], [2.217, 7.772, 20.976], [9.818, 4.606, 13.47], [7.468, 6.483, 21.344], [5.201, 1.214, 15.847], [3.965, 5.108, 19.877], [5.716, 7.771, 20.976], [0.651, 8.03, 17.25], [8.112, 3.551, 13.885], [7.413, 0.078, 17.705], [7.442, 5.311, 17.677], [0.47, -0.141, 19.877], [1.508, 9.523, 14.848], [9.789, 3.161, 16.898], [0.464, 3.674, 21.401], [5.715, 9.239, 19.588], [4.358, 3.058, 15.768], [7.323, 7.958, 14.6], [5.554, 6.234, 17.306], [10.46, 9.394, 16.0], [8.938, 1.303, 17.279], [2.468, 7.971, 12.972], [0.467, 6.484, 21.344], [3.968, 1.234, 21.35], [2.217, 3.988, 19.586], [6.963, 1.299, 14.566], [5.093, 9.507, 16.451], [9.219, 9.242, 19.584], [2.218, 1.261, 19.396], [9.22, 6.513, 19.39], [9.216, 2.521, 20.971], [0.467, 8.926, 21.402], [0.998, 3.832, 16.167], [7.464, 3.672, 21.397], [5.713, 1.26, 19.39], [7.468, 1.232, 21.341], [8.154, 4.37, 16.092], [2.303, 6.868, 17.353], [5.716, 6.51, 19.392], [9.1, 0.64, 15.315], [5.715, 2.522, 20.971], [9.216, 3.991, 19.583], [9.222, 1.263, 19.388], [0.466, 5.107, 19.876], [2.219, 6.51, 19.393], [7.467, -0.144, 19.875], [9.178, 8.239, 15.047], [3.966, 3.675, 21.404], [4.05, 9.035, 14.864], [7.465, 5.108, 19.876], [3.966, -0.143, 19.882], [9.948, 5.236, 15.365], [5.558, 2.783, 13.937], [6.602, 9.852, 14.802], [4.148, 7.78, 17.338], [4.022, -0.035, 17.772], [2.219, 9.236, 19.584], [9.218, 7.774, 20.972], [6.466, 7.816, 16.39], [3.966, 6.483, 21.348], [0.467, 1.233, 21.348], [5.714, 3.989, 19.582], [3.85, 5.222, 17.661], [7.467, 8.924, 21.401], [0.436, 3.218, 14.221], [10.684, 0.244, 17.519], [7.372, 2.488, 16.323], [7.607, 5.902, 14.657], [5.954, 1.311, 17.641], [4.479, 4.827, 12.547], [8.404, 7.026, 9.278], [2.581, 2.663, 16.654], [5.68, 4.713, 15.672], [-0.249, 1.506, 13.985], [1.863, 5.364, 12.802], [9.841, 6.684, 17.565], [8.202, 4.148, 10.612], [2.426, 1.018, 17.576], [3.578, 0.172, 10.134], [3.765, 1.55, 12.024]]}, "run_times": ["melt and quench of 2 cells with the learned potential PET-MAD, 64 runs (156 atoms): 1,979 to 5,468 s each on 4 vCPUs (AMD EPYC, Intel Xeon).", "r²SCAN relaxation, 126 runs (156 atoms): 79 to 797 s each on 16 vCPUs (AMD EPYC, Intel Xeon).", "HSE06 single point, 4 runs (156 atoms): 360 to 636 s each on 16 vCPUs (AMD EPYC, Intel Xeon)."]}